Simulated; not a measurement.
{"formula": "LaY2Sn", "space_group": "P4/mmm", "property": "orbital make-up of the electronic states", "method": {"name": "r²SCAN, with Löwdin's projections of the states", "program": "our DFT code", "known_error": "In our tests on 61 crystals, our DFT code and VASP agreed within 0.05 eV on a centre and 1 point on a share nine times in ten, but another choice of orbitals often changes a share by 10 to 60% of itself, and typically moves a centre by 0.1 eV, or by 0.3 for an early metal's d and 0.7 for a metal's p."}, "notes": ["Our DFT code projects the states on free atoms' orbitals, made orthogonal by Löwdin's method, and our own script averages over energy, so counts and shares are approximate.", "A shell's centre is the mean energy of the middle 80% of its filled states, over all its element's atoms, and its marks are the means around their 10% and 90% points. Its count includes its share of the bonds, so a formally empty shell has one too.", "Energies are from the Fermi level, and states are counted down to −12 eV, or −17 for La 5d, Y 4d, Sn 5s and Sn 5p. A shell may have gaps between its marks, so its centre is a mean and needn't be a level. Weight in a distant band can pull a mark far out, and the centre too.", "Densities of states are of both spins, and are converged to about 5%, except beside narrow peaks and in dips. Those at the Fermi level are averaged over about 0.1 eV, so beside a steep edge they take in its tail.", "The rest of the states lies in shells that aren't named, such as most elements' outer s, or in no orbital, as between the atoms. Most metals' empty p shells aren't projected on, so their neighbours' counts and shares take in part of that weight.", "The d shells of La and Y are wide enough to take in part of the neighbours' states, so their weight in the filled states and at the Fermi level can be too high.", "The f shell of La is empty in the free atom, so its count is mixed in from other states, and its weight in the filled states and at the Fermi level depends much on the projection.", "These states are calculated without spin–orbit coupling, which would split Sn 5p."], "caution": "The crystal's structure or ground state is in some doubt; see the notes after the results.", "structure": {"cell": {"a": 4.982, "c": 4.809}, "sites": [["La", "1a", 0, 0, 0], ["Y", "2e", 0, 0.5, 0.5], ["Sn", "1c", 0.5, 0.5, 0]], "relaxed_in": "r²SCAN", "starting_structure": "a calculated one from the Alexandria database"}, "values": {"filled_shells": {"La 5d": {"electrons_per_atom": 2.5, "centre_eV": -1.47, "lower_mark_eV": -3.9, "upper_mark_eV": -0.3}, "La 4f": {"electrons_per_atom": 0.1, "centre_eV": -0.94, "lower_mark_eV": -2.4, "upper_mark_eV": -0.1}, "Y 4d": {"electrons_per_atom": 2.0, "centre_eV": -1.37, "lower_mark_eV": -4.0, "upper_mark_eV": -0.2}, "Sn 5s": {"electrons_per_atom": 1.3, "centre_eV": -7.46, "lower_mark_eV": -7.8, "upper_mark_eV": -6.6}, "Sn 5p": {"electrons_per_atom": 3.1, "centre_eV": -2.24, "lower_mark_eV": -3.3, "upper_mark_eV": -1.2}}, "states_at_the_fermi_level_per_eV_per_atom": 0.92, "mean_states_per_eV_per_atom_in_ranges_from_the_fermi_level": {"−1.5 to 0 eV": 0.74, "−0.3 to 0 eV": 0.8, "0 to 0.3 eV": 1.27, "0 to 1.5 eV": 1.13}, "shares_at_the_fermi_level_percent": {"Y 4d": 49, "La 5d": 34, "Sn 5p": 6, "La 4f": 3, "the rest": 8}, "states_at_the_fermi_level_per_eV_per_atom_of_its_element": {"La 5d": 1.26, "La 4f": 0.11, "Y 4d": 0.9, "Sn 5s": 0.01, "Sn 5p": 0.22}}, "ground_state": {"method": "r²SCAN", "program": "our DFT code", "energy_above_hull_meV_per_atom": 114, "magnetic_order": "ferromagnetic"}, "notes_on_the_results": {"notes": ["Within 1.5 eV of the Fermi level the density of states, per eV and atom and averaged over about 0.1 eV, is highest (1.40) at +0.30 eV. Within 1.5 eV of the Fermi level it is lowest (0.53) at −1.15 eV.", "The remaining notes are on the crystal's structure and ground state.", "DFT often gives a metal weak moments that the real one lacks, so this one's may not be real."]}, "run_times": {"this_property": ["Our DFT code, r²SCAN single point with density of states (4 atoms, 392 k-points, 2,366-point k-mesh for the density of states, spin-polarised): 92 s on 4 vCPUs (Intel Xeon).", "Our DFT code, r²SCAN single point with density of states (4 atoms, 11×11×11 k-mesh, 2,366-point k-mesh for the density of states, spin-polarised): 50 s on 16 vCPUs (Intel Xeon).", "Together these used 19 vCPU-minutes."]}}